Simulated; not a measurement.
{"formula": "Rb2PbI2F2", "space_group": "I4/mmm", "property": "relaxed structure and formation energy", "method": {"name": "r²SCAN+rVV10", "program": "dft"}, "notes": ["A learned potential took the relaxation's first steps, and DFT finished it. No distortion of lower symmetry was looked for, except any that an order of spins or orbitals brings, so the crystal may be unstable against one.", "The values with spin–orbit coupling rest on a further run, with no atom moved. All the others leave it out. In our tests on four compounds of Pb, formation energies lay 0.12 eV per atom below measured enthalpies on average without the coupling, and 0.03 below with it.", "The hull is built from a list of measured and predicted phases of these elements, in the same method. Most of those were relaxed by a learned potential and then loosely by DFT, which in a few left the potential's cell as it was.", "Without spin–orbit coupling, which lowers free atoms of Tl, Pb, Bi and Po, the cohesive energy is too high.", "The formation energy is relative to bcc Rb, fcc Pb, solid I₂ and F₂ molecules.", "Our list of phases has no other structure of this formula, so none was compared.", "Without spin–orbit coupling, the gap in r²SCAN+rVV10 of a halide of Tl or Pb is typically about 10% too narrow.", "With spin–orbit coupling a gap in r²SCAN+rVV10 is usually too narrow, so it needn't be nearer the real one than the gap without."], "structure": {"cell": {"a": 4.899, "c": 18.137}, "sites": [["Rb", "4e", 0, 0, 0.3858], ["Pb", "2a", 0, 0, 0], ["I", "4e", 0, 0, 0.1764], ["F", "4c", 0, 0.5, 0]], "relaxed_in": "r²SCAN+rVV10", "before_relaxation": {"source": "a calculated one from the Alexandria database", "space_group": "I4/mmm", "cell": {"a": 5.003, "c": 18.973}, "sites": [["Rb", "4e", 0, 0, 0.3814], ["Pb", "2a", 0, 0, 0], ["I", "4e", 0, 0, 0.1713], ["F", "4c", 0, 0.5, 0]]}}, "values": {"formation_energy_eV_per_atom": -2.04, "energy_above_hull_meV_per_atom": 48, "cohesive_energy_eV_per_atom": 3.39, "band_gap_eV": 3.34, "gap_is_direct": true, "least_direct_gap_eV": 3.34, "density_g_per_cm3": 5.11, "volume_Å3_per_atom": 31.1, "magnetic_order": "none", "formation_energy_with_spin_orbit_eV_per_atom": -1.99, "band_gap_with_spin_orbit_eV": 2.47, "least_direct_gap_with_spin_orbit_eV": 2.47, "dimensions_of_bonding": 3, "is_polar": false, "nearest_neighbours_Å": {"Pb–F": 2.45, "Pb–I": 3.2, "Rb–F": 3.21}, "neighbours": {"Rb": "4 F at 3.21 Å and 5 I (4 at 3.64 and 1 at 3.80 Å)", "Pb": "4 F at 2.45 Å and 2 I at 3.20 Å [PbF₄I₂ octahedron]", "I": "1 Pb at 3.20 Å and 5 Rb (4 at 3.64 and 1 at 3.80 Å)", "F": "2 Pb at 2.45 Å (180° apart) and 4 Rb at 3.21 Å"}, "lowest_mixture_of_other_formulas": [{"formula": "RbI", "space_group": "Fm-3m", "share_of_atoms": 0.571, "formation_energy_eV_per_atom": -1.71, "structure_is_from": "the Materials Project"}, {"formula": "PbF2", "space_group": "Pnma", "share_of_atoms": 0.429, "formation_energy_eV_per_atom": -2.591, "structure_is_from": "the Materials Project"}], "energy_above_that_mixture_meV_per_atom": 48}, "notes_on_the_results": {"notes": ["Through its 2 I and 4 F, Pb shares corners with 4 Pb (Pb–F–Pb 180°). That count leaves out Rb.", "No moments survive from a start with parallel spins.", "The band gap is direct, at the zone-boundary point k = (0.5, 0.5, 0). The valence bands are as high at the zone-boundary point k = (0.5, 0.5, 0.5), to within 0.01 eV. Here k is in the reciprocal axes of the conventional cell."], "on_the_method": {"known_error": "On compounds with a large volume per atom in our tests, it missed measured formation enthalpies by 0.06 eV per atom and volumes by 1.7% on average. Its competing phases and elements may have used any of our builds. Put on one zero, their energies agreed within 0.13 meV per atom in nine of ten, but about one magnetic run in fifty ended in another state."}}, "run_times": {"relaxation_and_ground_state": ["The learned potential PET-MAD, first guess at the structure, which DFT may not use (7 atoms): 13 s on 4 vCPUs (AMD EPYC).", "r²SCAN+rVV10 single point, 3 runs (7 atoms): from 8 s (32 k-points) to 16 s (75 k-points, spin-polarised) on 4 vCPUs (Intel Xeon), summing to 37 s.", "r²SCAN+rVV10 relaxation (7 atoms, 75 k-points, 5 steps): 17 s on 4 vCPUs (Intel Xeon).", "r²SCAN+rVV10 single point with band energies, 3 runs (7 atoms, 75 k-points): from 11 s (bands at 10 k-points) to 17 s (bands at 51 k-points) on 4 vCPUs (Intel Xeon), summing to 41 s.", "r²SCAN+rVV10+SOC single point with band energies (7 atoms, 32 k-points, bands at 11 k-points): 19 s on 4 vCPUs (Intel Xeon).", "r²SCAN+rVV10+SOC single point with band energies (7 atoms, 32 k-points, with a search for the band edges over many further k-points): 17 s on 16 vCPUs (Intel Xeon).", "Together these used 13 vCPU-minutes."]}}